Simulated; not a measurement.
{"formula": "Ag2CuPTe4", "space_group": "I-4", "property": "lattice thermal conductivity", "of": {"temperature_K": 300}, "method": {"name": "the phonons' Boltzmann equation with three-phonon, four-phonon and isotope scattering but none by electrons, and wave-like tunnelling between branches, on forces from r²SCAN+rVV10", "program": "The DFT code, phono3py 4.13 and FourPhonon 1.3, with our own scripts for the force constants", "known_error": "In our test of r²SCAN near 300 K on 7 crystals with such strongly damped phonons, it was typically a factor of 1.4 from the measured value, and mostly too low. None of those was a metal or a magnet, or held hydrogen."}, "notes": ["Ag and Cu are ordered here on sites with like surroundings, over which a real sample may mix them at random. The conductivity is the ordered model's. Scattering by disorder is left out, so the disordered alloy's may be several times lower, above all where it mixes unlike masses.", "The conductivity is a mean over directions, for the perfect lattice as it is at 0 K, whether or not that survives to this temperature.", "The force constants were fitted to the forces in 178 randomly displaced supercells, without the long-range forces of Born charges, which need a gap.", "The strongest bonds set the cubic forces' share, which says little of a loosely held atom.", "The carriers' medians are weighted by the heat that each mode carries, and that of the free path needn't be the product of the other two. These medians follow whichever modes still carry the heat, so more scattering can raise them.", "Branches are counted from the lowest at each wavevector.", "The phonons' mesh has 1,210 wavevectors, and a listed mode's share of the heat is that of all its equivalent wavevectors together. The modes nearest Γ also stand for the longer waves that the mesh misses, so their shares, and those of the lowest frequencies, depend on the mesh. The four-phonon rates are sampled at random, so the lifetime and share of a mode that is scattered mostly that way can be far off.", "Tunnelling between branches is in the conductivity, and is left out of the shares of the heat and of the medians.", "The grains' walls are taken to scatter every phonon. The values by axis within one grain have the bulk crystal's tunnelling.", "An element's sites are numbered in the order in which the structure lists them.", "The heat capacity and the diffusivity too are the vibrations' alone.", "The supercells' electrons are smeared by 0.2 eV, which weakens any anomaly that comes from the Fermi surface.", "Wavevectors q are in the reciprocal axes of the conventional cell.", "The values leave out spin–orbit coupling.", "The remaining notes are on the crystal's structure and ground state.", "r²SCAN+rVV10 puts Cu's and Ag's filled d levels too high, so such a compound's gap is typically 0.6 to 1.1 eV too narrow, and can close."], "caution": "Some of these results are doubtful; see the notes after them.", "values": {"conductivity_W_per_m_K": 0.52, "conductivity_by_axis_W_per_m_K": {"a": 0.52, "b": 0.52, "c": 0.52}, "isotopically_pure_conductivity_W_per_m_K": 0.52, "conductivity_in_100_nm_grains_W_per_m_K": 0.46, "conductivity_by_axis_within_one_100_nm_grain_W_per_m_K": {"a": 0.49, "b": 0.49, "c": 0.39}, "frequency_below_which_heat_is_carried_in_100_nm_grains_cm-1": {"50%": 32, "90%": 99}, "percent_of_heat_by_the_lowest_three_branches_in_100_nm_grains": 36, "lattice_thermal_diffusivity_mm2_per_s": 0.37, "isochoric_heat_capacity_MJ_per_m3_K": 1.41, "heat_carriers": {"median_free_path_nm": 4.4, "median_speed_km_per_s": 1.4, "median_lifetime_ps": 3.5, "percent_of_heat_capacity_that_carries_half_the_heat": 1.7}, "frequency_below_which_heat_is_carried_cm-1": {"50%": 27, "90%": 90}, "percent_of_heat_by_frequency_cm-1": {"0 to 20": 28, "20 to 40": 39, "40 to 60": 9, "60 to 80": 9, "80 to 100": 8, "100 to 120": 3, "120 to 140": 1, "over 140": 4}, "percent_of_heat_by_branch": {"1": 12, "2": 13, "3": 9, "4": 7, "5": 28, "6": 5, "7 to 24": 26}, "modes_that_carry_the_most_heat": [{"branch": 5, "at": "q = (0, 0, 1/5)", "equivalent_wavevectors": 2, "frequency_cm-1": 18, "speed_km_per_s": 3.0, "lifetime_ps": 68, "percent_of_heat": 10.2}, {"branch": 5, "at": "q = (1/11, 0, 1/5)", "equivalent_wavevectors": 8, "frequency_cm-1": 26, "speed_km_per_s": 3.2, "lifetime_ps": 12, "percent_of_heat": 6.0}, {"branch": 5, "at": "q = (1/11, 1/11, 0)", "equivalent_wavevectors": 4, "frequency_cm-1": 25, "speed_km_per_s": 3.4, "lifetime_ps": 12, "percent_of_heat": 3.3}, {"branch": 1, "at": "q = (1/11, 0, 1/5)", "equivalent_wavevectors": 8, "frequency_cm-1": 9, "speed_km_per_s": 1.2, "lifetime_ps": 32, "percent_of_heat": 2.2}, {"branch": 4, "at": "q = (1/11, 0, 0)", "equivalent_wavevectors": 4, "frequency_cm-1": 16, "speed_km_per_s": 3.1, "lifetime_ps": 8.3, "percent_of_heat": 2.1}, {"branch": 2, "at": "q = (1/11, 0, 0)", "equivalent_wavevectors": 4, "frequency_cm-1": 10, "speed_km_per_s": 1.9, "lifetime_ps": 23, "percent_of_heat": 2.1}, {"branch": 5, "at": "q = (1/11, 1/11, 1/5)", "equivalent_wavevectors": 8, "frequency_cm-1": 32, "speed_km_per_s": 3.2, "lifetime_ps": 4.4, "percent_of_heat": 2.0}, {"branch": 5, "at": "q = (2/11, 0, 0)", "equivalent_wavevectors": 4, "frequency_cm-1": 32, "speed_km_per_s": 3.0, "lifetime_ps": 6.8, "percent_of_heat": 1.3}], "heat_capacity_weighted_anharmonic_linewidth_percent_of_frequency": 6.8, "cubic_forces_at_classical_thermal_displacements_percent_of_harmonic": 26, "four_phonon_percent_of_heat_carrying_phonons_scattering": 25, "tunnelling_percent_of_conductivity": 23}, "structure": {"cell": {"a": 6.273, "c": 11.466}, "sites": [["Ag", "2a", 0, 0, 0], ["Ag", "2c", 0, 0.5, 0.25], ["Cu", "2b", 0, 0, 0.5], ["P", "2d", 0, 0.5, 0.75], ["Te", "8g", 0.2169, 0.2558, 0.6222]], "relaxed_in": "r²SCAN+rVV10", "starting_structure": "a calculated one from the Alexandria database"}, "ground_state": {"method": "r²SCAN+rVV10", "program": "dft", "energy_above_hull_meV_per_atom": 88, "magnetic_order": "none"}, "notes_on_the_results": {"notes": ["In r²SCAN+rVV10 the crystal has no gap, or one of under 0.1 eV. Heat that electrons carry, which is most of a good metal's, is left out, and so is their scattering of phonons. In our test, InAs, InSb and black phosphorus, whose calculated gaps are under 0.1 eV, came within 13% of their measured conductivities. Cu, TiC and θ-TaN came within 15% of the lattice's part in published calculations that have that scattering, but W was 4 times as high. Al was about 2 to 3.5 times as high as published even without it. TiN, HfN, TaC and NbC, which were checked for their high values, were 4 to 9 times as high as published lattice parts.", "The conductivity would be 41% higher without four-phonon scattering, and 2% lower in the relaxation-time approximation.", "Our own correction for the longest sound waves, which phono3py's mesh samples poorly, gives 10% of the conductivity.", "Tunnelling isn't calculated again for the mean values without four-phonon scattering, with one isotope of each element and in grains, but is held at 0.12 W/(m K).", "By the fitted force constants, the lowest optical mode at Γ is 14 cm⁻¹, moving the atoms mostly perpendicular to c, with 49% of its kinetic energy on Ag (30% on Ag2 and 18% on Ag1) and 45% on Te; and the lowest mode of the waves that double the cell, at the zone-boundary point q = (0, 0, 1), is 22 cm⁻¹, moving the atoms mostly perpendicular to c, with 50% of its kinetic energy on Ag (25% on Ag1 and 25% on Ag2) and 47% on Te. Under 40 cm⁻¹ the fit can be off by tens of cm⁻¹, and can hide a weak instability.", "At 300 K its phonons are strongly damped. Heat then also shifts their frequencies, which is left out, and can change the value by a third or more.", "A separate calculation of its harmonic spectrum, by frozen waves, found no imaginary mode at its own wavevectors."]}, "run_times": {"this_property": ["Drawing of randomly displaced supercells: 1 s on 4 vCPUs (AMD EPYC).", "r²SCAN+rVV10 single point, 182 runs: from 18 s (32 atoms, 16 k-points) to 93 s (40 atoms, 60 k-points) on 16 vCPUs, summing to 96 min.", "phono3py and FourPhonon, phonon Boltzmann transport with three-phonon scattering and randomly sampled four-phonon processes, after a fit of force constants to given forces (8 atoms, 1,210 three-phonon q-points): 3.0 min on 16 vCPUs (AMD EPYC).", "Together these used 26 vCPU-hours."]}}